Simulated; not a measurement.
{"formula": "TbAg2In", "space_group": "Fm-3m", "property": "surface energy and work function", "of": {"face": "(1 1 1)", "terminations": ["Ag, with In at 1.00 Å beneath it as cut", "Tb, with Ag at 1.00 Å beneath it as cut"]}, "method": {"name": "r²SCAN on a slab", "program": "our DFT code", "known_error": "In our r²SCAN tests, work functions were 0.2 eV too low on average and up to 0.7 (37 faces of 16 crystals), and five elements' mean surface energies within 21% of measurement; compounds' are untested."}, "notes": ["The surface stress is rough: in our test on one face of a metal, it went from 0.8 to 1.9 N/m with the mesh and the thickness.", "The cut breaks 19.1 Tb–Ag (3.01 Å), 14.3 Ag–Ag (3.48 Å), 14.3 Tb–In (3.48 Å) and 9.6 Ag–In (3.01 Å) bonds per nm², for the two new faces together.", "The slab's two sides differ, so its energy and stress are their means, and any pair of numbers is in the order of the terminations.", "The slab is bare and stoichiometric. A learned potential (PET-OMat) chose its cut and starting positions, from which r²SCAN relaxed it, with its middle held. A reconstruction may have been missed, and no other thickness was tried.", "The remaining notes are on the crystal's structure and ground state.", "Tb is calculated as trivalent, with its 4f electrons held in the core, so their moment and levels are left out. Its PAW file is pslibrary's, regenerated with an added f projector that was set by agreement with VASP."], "caution": "Some of these results are doubtful; see the notes after them.", "values": {"mean_surface_energy_J_per_m2": 1.18, "work_function_eV": [3.89, 2.73], "mean_tensile_surface_stress_averaged_over_directions_N_per_m": 1.9, "outer_atoms_move_out_from_slab_middle_A": [{"Ag": -0.15}, {"Tb": -0.15}]}, "structure": {"cell": {"a": 6.951}, "sites": [["Tb", "4a", 0, 0, 0], ["Ag", "8c", 0.25, 0.25, 0.25], ["In", "4b", 0.5, 0.5, 0.5]], "relaxed_in": "r²SCAN", "starting_structure": "a measured one from the Crystallography Open Database", "slab": {"atoms": 16, "thickness_A": 16.1, "surface_cell": {"a": 4.91, "b": 4.91, "gamma": 120.0}}}, "ground_state": {"method": "r²SCAN", "program": "our DFT code", "energy_above_hull_meV_per_atom": 0, "magnetic_order_without_4f_moments": "none"}, "notes_on_the_results": {"notes": ["Relaxing moves Ag atoms by up to 1.1 Å, so the values are of a face that has rearranged, and may no longer end as it was cut.", "Another cut of this face gives 1.24 J/m², as the mean of its two sides.", "Another cut of this face gives 1.28 J/m²."]}, "run_times": {"this_property": ["The learned potential PET-OMat, first guess at the structure, which DFT may not use (4 atoms): 7 s on 4 vCPUs (AMD EPYC).", "The learned potential PET-OMat, screening and relaxations of candidate slabs, 3 runs (at most 112 atoms): from 30 s (1 face) to 1.9 min (8 faces) on 16 vCPUs (AMD EPYC), summing to 2.9 min.", "Our DFT code, r²SCAN relaxation in a fixed cell, 6 runs (cell with vacuum): from 25 s (16 atoms, 64 k-points, 4 steps) to 2.9 min (32 atoms, 40 k-points, 7 steps) on 16 vCPUs (Intel Xeon), summing to 8.4 min.", "Our DFT code, r²SCAN single point, 7 runs: from 28 s (16 atoms, 121 k-points, cell with vacuum) to 2.1 min (32 atoms, 77 k-points, cell with vacuum) on 16 vCPUs (Intel Xeon), summing to 7.4 min.", "Our DFT code, r²SCAN single point, 4 runs: from 49 s (4 atoms, 2,057 k-points) to 3.0 min (4 atoms, 2,376 k-points) on 4 vCPUs (Intel Xeon), summing to 7.0 min.", "Together these used 5.5 vCPU-hours.", "These runs were for 6 cuts of its faces together."]}}